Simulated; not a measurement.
{"formula": "CsRbNaAs", "space_group": "P6_3mc", "property": "band gap", "method": {"name": "HSE06, without phonons or spin–orbit coupling, but for the values that name the coupling", "program": "dft", "known_error": "In our tests on 27 semiconductors to which it gave under 1 eV, HSE06 missed the measured gap by 0.2 eV on average."}, "notes": ["In our tests on 16 gaps under 4 eV, HSE06 with the coupling was 0.2 eV narrower than measured on average, and it can be 1 eV narrower in an ionic crystal."], "caution": "The crystal's structure or ground state is in some doubt; see the notes after the results.", "values": {"band_gap_eV": 0.82, "gap_type": "direct", "valence_top_at": "Γ", "conduction_bottom_at": "Γ", "least_direct_gap_eV": 0.82, "band_gap_with_spin_orbit_eV": 0.75}, "structure": {"cell": {"a": 5.41, "c": 11.71}, "sites": [["Cs", "2b", "1/3", "2/3", 0], ["Rb", "2b", "1/3", "2/3", 0.3227], ["Na", "2a", 0, 0, 0.1684], ["As", "2b", "1/3", "2/3", 0.6674]], "relaxed_in": "r²SCAN+rVV10", "starting_structure": "a calculated one from the Open Quantum Materials Database"}, "ground_state": {"method": "r²SCAN+rVV10", "program": "dft", "energy_above_hull_meV_per_atom": 7, "band_gap_eV": 0.6, "magnetic_order": "none"}, "notes_on_the_results": {"notes": ["The gap with spin–orbit coupling is HSE06's, less the 0.07 eV that the coupling takes from the gap in r²SCAN on this structure.", "The remaining notes are on the crystal's structure and ground state.", "Another structure of this formula, one from OQMD in space group P-3m1, lies 7 meV per atom below the crystal."]}, "run_times": {"this_property": ["HSE06 single point with band energies (8 atoms, 75 k-points, bands at 6 k-points): 30 s on 16 vCPUs (Intel Xeon).", "r²SCAN single point, 2 runs (8 atoms): 11 s (50 k-points) and 13 s (196 k-points) on 4 vCPUs (Intel Xeon).", "r²SCAN single point with band energies, 2 runs (8 atoms, 108 k-points): 20 s (bands at 18 k-points) and 28 s (bands at 60 k-points) on 4 vCPUs (Intel Xeon).", "r²SCAN+SOC single point with band energies (8 atoms, 75 k-points, with a search for the band edges over many further k-points): 36 s on 16 vCPUs (Intel Xeon).", "Together these used 22 vCPU-minutes.", "Of these, the runs added for a study of the band edges with spin–orbit coupling (methods run: r²SCAN, r²SCAN+SOC) used 14 vCPU-minutes.", "A calculation may also rest on runs that weren't added for it."]}}